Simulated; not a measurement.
{"formula": "SrGa2Al2", "space_group": "I4/mmm", "property": "plasma frequency and Fermi velocity", "method": {"name": "r²SCAN", "program": "The DFT code and BoltzTraP2 26.3.1", "known_error": "In our tests on 28 metals, its plasma frequencies missed the measured ones by 13% in the median and were mostly too high, most of all in the magnets Fe and FeSn, at 1.7 and 2.6 times the measured."}, "notes": ["BoltzTraP2 interpolated the bands from 8905 irreducible k-points. The sums over the Fermi surface are at 300 K, without spin–orbit coupling. The plasma frequency is Drude's, unscreened. All electrons are taken to have one mean free path λ, which isn't calculated. Correlations that make electrons heavier are left out."], "structure": {"cell": {"a": 4.364, "c": 11.001}, "sites": [["Sr", "2a", 0, 0, 0], ["Ga", "4e", 0, 0, 0.3841], ["Al", "4d", 0, 0.5, 0.25]], "relaxed_in": "r²SCAN", "starting_structure": "a calculated one from the Materials Project"}, "values": {"plasma_frequency_eV": 4.39, "rms_fermi_velocity_1e5_m_per_s": 7.65, "resistivity_times_mean_free_path_1e-16_ohm_m2": 20.9, "lowest_plasma_frequency_eV": 2.81, "highest_plasma_frequency_eV": 5.0, "resistivity_times_mean_free_path_along_best_axis_1e-16_ohm_m2": 16.7, "resistivity_times_mean_free_path_along_worst_axis_1e-16_ohm_m2": 41.3}, "ground_state": {"method": "r²SCAN", "program": "dft", "energy_above_hull_meV_per_atom": 0, "magnetic_order": "none"}, "notes_on_the_results": {"notes": ["The plasma frequency is 5.00 eV in the ab plane and 2.81 along c, with a root mean square of 4.39. On their own k-mesh, these sums have 0.26 states per eV and atom at the Fermi level.", "The resistivity times λ is 16.7 × 10⁻¹⁶ Ω m² in the ab plane and 41.3 along c, with a harmonic mean of 20.9."]}, "run_times": {"this_property": ["r²SCAN single point with band energies, 7 runs (5 atoms, 512 k-points): from 11 s (bands at 89 k-points) to 19 s (bands at 320 k-points) on 4 vCPUs (AMD EPYC), summing to 1.8 min.", "r²SCAN single point with band energies, 6 runs (5 atoms, 512 k-points): from 8 s (bands at 444 k-points) to 21 s (bands at 3,159 k-points) on 16 vCPUs (AMD EPYC), summing to 92 s.", "BoltzTraP2, band interpolation and Boltzmann transport, 5 runs (5 atoms): from 8 s (4 bands, 180 irreducible k-points) to 82 s (5 bands, 3,159 irreducible k-points) on 4 vCPUs (AMD EPYC), summing to 2.1 min.", "BoltzTraP2, band interpolation and Boltzmann transport (5 atoms, 5 bands, 8,905 irreducible k-points): 8.5 min on 32 vCPUs (AMD EPYC).", "Together these used 5.2 vCPU-hours."]}}